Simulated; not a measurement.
{"formula": "Ca3PdAg2", "space_group": "Cmmm", "property": "relaxed structure and formation energy", "method": {"name": "r²SCAN", "program": "dft", "known_error": "On alloys and other crystals with few anions or none in our tests, it missed measured formation enthalpies by 0.05 eV per atom and volumes by 1.5% on average. Its competing phases and elements may have used any of our builds. Put on one zero, their energies agreed within 0.13 meV per atom in nine of ten, but about one magnetic run in fifty ended in another state."}, "notes": ["A learned potential took the relaxation's first steps, and DFT finished it. No distortion of lower symmetry was looked for, except any that an order of spins or orbitals brings, so the crystal may be unstable against one.", "The hull is built from a list of measured and predicted phases of these elements, in the same method. Most of those were relaxed by a learned potential and then loosely by DFT, which in a few left the potential's cell as it was.", "In our tests the cohesive energies of 22 transition metals missed by 0.4 eV per atom on average, and a compound carries its elements' errors in proportion.", "The states at the Fermi level are averaged over about 0.1 eV.", "A label such as Ca1 counts that element's sites, in the structure's order.", "The formation energy is relative to fcc Ca, fcc Pd (ferromagnetic in r²SCAN, unlike the real metal; the moments lower that metal by about 10 meV per Pd atom) and fcc Ag.", "Our list of phases has no other structure of this formula, so none was compared."], "structure": {"cell": {"a": 5.109, "b": 15.321, "c": 7.304}, "sites": [["Ca", "4k", 0, 0, 0.2431], ["Ca", "8n", 0, 0.3298, 0.2385], ["Pd", "4i", 0, 0.1636, 0], ["Ag", "2b", 0.5, 0, 0], ["Ag", "2c", 0.5, 0, 0.5], ["Ag", "4j", 0, 0.1658, 0.5]], "relaxed_in": "r²SCAN", "before_relaxation": {"source": "a calculated one from the Alexandria database", "space_group": "Cmmm", "cell": {"a": 5.146, "b": 15.351, "c": 7.415}, "sites": [["Ca", "4k", 0, 0, 0.2423], ["Ca", "8n", 0, 0.3297, 0.2373], ["Pd", "4i", 0, 0.1632, 0], ["Ag", "2b", 0.5, 0, 0], ["Ag", "2c", 0.5, 0, 0.5], ["Ag", "4j", 0, 0.1656, 0.5]]}}, "values": {"formation_energy_eV_per_atom": -0.412, "energy_above_hull_meV_per_atom": 28, "cohesive_energy_eV_per_atom": 3.09, "band_gap_eV": 0.0, "states_at_fermi_level_per_eV_per_atom": 0.56, "unenhanced_sommerfeld_coefficient_mJ_per_K2_per_mol_of_atoms": 1.32, "density_g_per_cm3": 5.14, "volume_Å3_per_atom": 23.82, "magnetic_order": "none", "dimensions_of_bonding": 3, "is_polar": false, "nearest_neighbours_Å": {"Ca–Pd": 3.07, "Ca–Ag": 3.11}, "neighbours": {"Ca1": "2 Pd at 3.07 Å, 6 Ag (2 at 3.11, 2 at 3.16 and 2 at 3.17 Å) and 6 Ca (1 at 3.55, 4 at 3.65 and 1 at 3.75 Å)", "Ca2": "3 Pd at 3.09 Å, 5 Ag at 3.14 to 3.23 Å and 5 Ca (1 at 3.48, 2 at 3.54 and 2 at 3.65 Å)", "Pd": "8 Ca (2 at 3.07 and 6 at 3.09 Å) and 4 Ag (2 at 3.58 and 2 at 3.65 Å)", "Ag1": "8 Ca (4 at 3.11 and 4 at 3.14 Å), 4 Pd at 3.58 Å and 2 Ag at 3.65 Å", "Ag2": "8 Ca (4 at 3.17 and 4 at 3.23 Å) and 6 Ag (4 at 3.60 and 2 at 3.65 Å)", "Ag3": "8 Ca (4 at 3.16 and 4 at 3.19 Å), 4 Ag (2 at 3.60 and 2 at 3.63 Å) and 2 Pd at 3.65 Å"}, "shortest_distances_of_other_pairs_Å": {"Pd–Pd": 3.68}, "lowest_mixture_of_other_formulas": [{"formula": "Ca2PdAg", "space_group": "P2_1/m", "share_of_atoms": 0.667, "formation_energy_eV_per_atom": -0.508, "structure_is_from": "Alexandria"}, {"formula": "CaAg", "space_group": "Cmcm", "share_of_atoms": 0.333, "formation_energy_eV_per_atom": -0.306, "structure_is_from": "the Materials Project"}], "energy_above_that_mixture_meV_per_atom": 28}, "notes_on_the_results": {"notes": ["No lower state came from starting with parallel spins."]}, "run_times": {"relaxation_and_ground_state": ["The learned potential PET-MAD, first guess at the structure, which DFT may not use (12 atoms): 14 s on 4 vCPUs (AMD EPYC).", "r²SCAN single point, 2 runs (12 atoms): 19 s (144 k-points, light settings) and 30 s (48 k-points, spin-polarised) on 4 vCPUs (Intel Xeon).", "r²SCAN single point, 3 runs (12 atoms): from 11 s (144 k-points, spin-polarised, light settings) to 23 s (320 k-points) on 16 vCPUs (Intel Xeon), summing to 50 s.", "r²SCAN relaxation, 2 runs (12 atoms, 4 steps): 17 s (144 k-points) and 25 s (320 k-points) on 16 vCPUs (Intel Xeon).", "r²SCAN single point with band energies (12 atoms, 160 k-points, bands at 152 k-points): 40 s on 16 vCPUs (Intel Xeon).", "Together these used 39 vCPU-minutes."]}}